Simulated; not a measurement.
{"formula": "Cd", "space_group": "P6_3/mmc", "property": "relaxed structure and ground state", "method": {"name": "SCAN", "program": "VASP 6.6.1", "in_general": "The crystal is relaxed with density functional theory in VASP, a plane-wave PAW code, using SCAN, a meta-GGA functional, with spin. DFT starts from a learned potential's guess (PET-MAD or PET-OMat) where that lies near the starting structure, and from the starting structure too where the guess goes far. A few collinear magnetic orders are tried wherever a moment survives, and the relaxation keeps the starting symmetry unless such an order lowers it. All this is at 0 K, for perfectly ordered crystals, without zero-point energy, spin–orbit coupling, a Hubbard U or long-range dispersion forces. VASP gives the energies, forces and stresses, and our own optimiser moves the atoms and the cell, with the stress corrected for the finite cutoff."}, "values": {"volume_Å3_per_atom": 21.45, "density_g_per_cm3": 8.7, "formation_energy_eV_per_atom": 0.0, "band_gap_eV": 0.0, "magnetic_order": "none"}, "structure": {"cell": {"a": 2.935, "c": 5.751}, "sites": [["Cd", "2c", "1/3", "2/3", 0.25]], "relaxed_in": "SCAN", "starting_structure": "a measured one from the Crystallography Open Database", "before_relaxation": {"space_group": "P6_3/mmc", "cell": {"a": 2.979, "c": 5.618}, "sites": [["Cd", "2c", "1/3", "2/3", 0.25]]}}, "measured": ["Measured at an unlisted temperature: a = 2.979 Å and c = 5.618 Å (Wyckoff, Crystal Structures, volume 1, 1963; COD 9008490). The relaxed volume is 0.6% smaller."], "notes_on_the_results": {"notes": ["Relaxed Cd: space group P6_3/mmc, 2 atoms in the primitive cell, 21.45 Å³ per atom, 8.70 g/cm³", "Neighbours: Cd has 12 Cd (6 at 2.94 and 6 at 3.34 Å) [anticuboctahedron].", "Formation energy: 0.000 eV per atom, from hcp Cd (space group P6_3/mmc).", "Magnetism: no moments. No lower state came from starting with parallel spins.", "Band gap (SCAN): none, so it is a metal. The density of states at the Fermi level, averaged over about 0.1 eV, is 0.20 per eV per atom."]}, "run_times": {"this_calculation": ["VASP, SCAN single point, 3 runs (2 atoms, light settings): from 27 s (1,183 k-points) to 52 s (1,183 k-points, spin-polarised) on 4 vCPUs, summing to 1.9 min.", "The learned potential PET-OMat, finite-difference Hessian to precondition DFT's relaxation, 2 runs (2 atoms): 7 to 8 s each on 4 vCPUs (Intel Xeon).", "VASP, SCAN relaxation (2 atoms, 1,372 k-points, 5 steps): 4.2 min on 4 vCPUs (AMD EPYC).", "VASP, SCAN relaxation (2 atoms, 2,916 k-points, 4 steps): 2.7 min on 16 vCPUs (AMD EPYC).", "VASP, SCAN single point with band energies (2 atoms, 1,183 k-points, bands at 199 k-points): 72 s on 4 vCPUs (Intel Xeon).", "Together these used 73 vCPU-minutes."]}}